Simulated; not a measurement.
{"formula": "PbLa3VO8", "space_group": "Cmcm", "property": "refractive index and optical absorption", "method": {"name": "r²SCAN by independent particles, moved to HSE06's gap, without excitons, local fields, phonons or spin–orbit coupling", "program": "dft", "known_error": "In our tests on 54 crystals with direct gaps over 1.2 eV, it missed the refractive index measured below the gap by 3% on average, while Abbe numbers were about a quarter too high, and absorption near the edge was often only half the measured."}, "notes": ["If p, d or f levels of Pb form a band edge, spin–orbit coupling mixes them, which can brighten a weak or forbidden transition, though not one that parity forbids, and can shrink the spread between polarisations. r²SCAN misplaces the f levels of La, so the transitions from or to them are unreliable.", "The onsets share the error of HSE06's gap. In our tests on 25 oxides of early transition metals to which it gave 2 to 4 eV, HSE06 missed the measured gap, mostly an edge of absorption, by 0.4 eV on average, and was usually too wide.", "Coordinates of k are in the reciprocal axes of the conventional cell.", "The remaining notes are on the crystal's structure and ground state.", "In our tests on thirteen oxides of pentavalent V, the gap in r²SCAN was from 13% narrower than the measured one to 30% wider, and more often wider."], "values": {"refractive_index_at_long_wavelengths": 2.09, "electronic_permittivity": 4.38, "refractive_index_at_589_nm": 2.15, "refractive_index_at_589_nm_by_polarisation": {"along a": 2.14, "along b": 2.15, "along c": 2.16}, "birefringence_at_long_wavelengths": 0.018, "birefringence_at_589_nm": 0.026, "abbe_number": 26, "onset_of_direct_absorption_at_1_per_μm_eV": 4.02, "onset_above_band_gap_eV": 0.12, "onset_of_direct_absorption_at_10_per_μm_eV": 4.19, "direct_absorption_at_589_nm_per_μm": 0, "efficiency_of_an_ideal_solar_cell_0.5_μm_thick_by_direct_absorption_percent": 0.0}, "structure": {"cell": {"a": 5.879, "b": 17.956, "c": 7.913}, "sites": [["Pb", "4c", 0, 0.2103, 0.25], ["La", "4c", 0, 0.0067, 0.25], ["La", "8f", 0, 0.3954, 0.5115], ["V", "4c", 0, 0.8133, 0.25], ["O", "8e", 0.2577, 0, 0], ["O", "8f", 0, 0.2404, 0.5742], ["O", "8g", 0.234, 0.8727, 0.25], ["O", "8g", 0.2479, 0.118, 0.25]], "relaxed_in": "r²SCAN", "starting_structure": "a measured one from the Crystallography Open Database"}, "ground_state": {"method": "r²SCAN", "program": "dft", "energy_above_hull_meV_per_atom": 0, "magnetic_order": "none"}, "notes_on_the_results": {"notes": ["Every transition is moved up by 0.93 eV, which makes the least direct gap 4.02 eV, as in HSE06. The band gap in HSE06 is 3.90 eV, and without phonons nothing is absorbed between the two.", "The transition across r²SCAN's least direct gap, at a point near k = (0.49, 0.13, 0.45), is weak: its Kane energy 2|p|²/m is 0.17 eV, as a mean over polarisations (0.33 along a, 0.02 along b and 0.17 along c). Several states lie at each end, and the Kane energy is summed over those at one end. The first transition at that point whose mean Kane energy is 1 eV or more lies 2.39 eV higher.", "Some polarisation reaches 1 per μm at 4.02 eV, and at 4.17 eV all of them do, a spread of 0.15 eV. By axis, it is first reached at 4.02 eV along a, 4.17 eV along b and 4.02 eV along c.", "Up to 11 eV, the mean ε₂, smoothed, has peaks of 0.90 at 4.2 eV, 6.2 at 7.1 eV and 6.4 at 8.2 eV."]}, "run_times": {"this_property": ["HSE06 single point with band energies (26 atoms, 36 k-points, bands at 6 k-points): 53 s on 16 vCPUs (AMD EPYC).", "r²SCAN single point with independent-particle optics, 2 runs (26 atoms, 48 k-points): 61 s (1 k-point for the optics, 125 empty bands) and 21 min (168 empty bands) on 4 vCPUs (AMD EPYC).", "Together these used 1.7 vCPU-hours."]}}